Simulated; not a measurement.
{"formula": "C20H12F6O4", "space_group": "P-1", "property": "orbital make-up of the electronic states", "method": {"name": "r²SCAN+rVV10, with Löwdin's projections of the states", "program": "our DFT code", "known_error": "In our tests on 61 crystals, our DFT code and VASP agreed within 0.05 eV on a centre and 1 point on a share nine times in ten, but another choice of orbitals often changes a share by 10 to 60% of itself, and typically moves a centre by 0.1 eV, or by 0.3 for an early metal's d and 0.7 for a metal's p."}, "notes": ["Our DFT code projects the states on free atoms' orbitals, made orthogonal by Löwdin's method, and our own script averages over energy, so counts and shares are approximate.", "A shell's centre is the mean energy of the middle 80% of its filled states, over all its element's atoms, and its marks are the means around their 10% and 90% points. Its count includes its share of the bonds, so a formally empty shell has one too.", "What a shell has below the lowest energy that is counted, as in the 2s bands of N, O and F, is left out, so its count can be short.", "Energies are from the valence-band top, and states are counted down to −12 eV. A shell may have gaps between its marks, so its centre is a mean and needn't be a level. Weight in a distant band can pull a mark far out, and the centre too.", "The shares of the highest filled and the lowest empty state are means over any states that are degenerate with them. Those within 0.3 eV can differ, since a flatter band nearby can outweigh that state.", "The rest of the states lies in shells that aren't named, such as most elements' outer s, or in no orbital, as between the atoms.", "The remaining notes are on the crystal's structure and ground state.", "In a crystal of molecules, the gap in r²SCAN+rVV10 was typically 35 to 45% narrower than by G₀W₀ in our tests."], "values": {"filled_shells": {"C 2p": {"electrons_per_atom": 2.6, "centre_eV": -5.02, "lower_mark_eV": -9.4, "upper_mark_eV": -0.5}, "H 1s": {"electrons_per_atom": 0.7, "centre_eV": -5.55, "lower_mark_eV": -9.5, "upper_mark_eV": -2.6}, "O 2p": {"electrons_per_atom": 4.4, "centre_eV": -3.96, "lower_mark_eV": -7.9, "upper_mark_eV": -1.1}, "F 2p": {"electrons_per_atom": 5.2, "centre_eV": -5.75, "lower_mark_eV": -8.9, "upper_mark_eV": -2.9}}, "shares_within_0.3_eV_of_the_valence_band_top_percent": {"C 2p": 80, "F 2p": 14, "H 1s": 3, "O 2p": 1, "the rest": 1}, "shares_within_0.3_eV_of_the_conduction_band_bottom_percent": {"C 2p": 77, "O 2p": 20, "H 1s": 1, "the rest": 2}, "shares_of_the_highest_filled_state_percent": {"C 2p": 86, "F 2p": 12, "O 2p": 1, "H 1s": 1, "the rest": 1}, "shares_of_the_lowest_empty_state_percent": {"C 2p": 77, "O 2p": 20, "H 1s": 1, "the rest": 2}}, "structure": {"cell": {"a": 3.726, "b": 9.757, "c": 12.013, "alpha": 105.47, "beta": 99.32, "gamma": 96.27}, "sites": [["C", "2i", 0.0261, 0.3034, 0.4365], ["C", "2i", 0.0456, 0.6783, 0.6752], ["C", "2i", 0.0487, 0.2438, 0.9113], ["C", "2i", 0.1379, 0.8224, 0.5475], ["C", "2i", 0.2068, 0.3601, 0.8691], ["C", "2i", 0.2761, 0.782, 0.7678], ["C", "2i", 0.3255, 0.9818, 0.1453], ["C", "2i", 0.3664, 0.9295, 0.6388], ["C", "2i", 0.4364, 0.481, 0.937], ["C", "2i", 0.4356, 0.9083, 0.7497], ["H", "2i", 0.1084, 0.0304, 0.1047], ["H", "2i", 0.1309, 0.3441, 0.775], ["H", "2i", 0.325, 0.7642, 0.8538], ["H", "2i", 0.4842, 0.9412, 0.0777], ["H", "2i", 0.4859, 0.0267, 0.6228], ["H", "2i", 0.4643, 0.4436, 0.1073], ["O", "2i", 0.0958, 0.237, 0.0123], ["O", "2i", 0.1638, 0.8627, 0.179], ["F", "2i", 0.0628, 0.8388, 0.4389], ["F", "2i", 0.1166, 0.4418, 0.3079], ["F", "2i", 0.2526, 0.4019, 0.5262]], "relaxed_in": "r²SCAN+rVV10", "starting_structure": "a measured one from the Crystallography Open Database"}, "ground_state": {"method": "r²SCAN+rVV10", "program": "our DFT code", "energy_above_hull_meV_per_atom": 333, "magnetic_order": "none"}, "notes_on_the_results": {"notes": ["The remaining notes are on the crystal's structure and ground state.", "Its volume ends 7% smaller than in the measured structure from which it began. The calculation leaves out thermal and zero-point expansion."]}, "run_times": {"this_property": ["Our DFT code, r²SCAN+rVV10 single point with density of states (42 atoms, 63 k-points, 450-point k-mesh for the density of states): 96 s on 16 vCPUs (AMD EPYC)."]}}